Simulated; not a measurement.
{"formula": "Ta2NiSe7", "space_group": "C2/m", "property": "Seebeck coefficient against doping and temperature", "of": {"carriers": "electrons"}, "method": {"name": "Boltzmann equation at a constant relaxation time, on HSE06's bands with spin–orbit coupling, as our own script fitted them to its levels and r²SCAN's", "program": "The DFT code and BoltzTraP2 26.3.1", "known_error": "In our tests on five undoped semimetals at 300 K, it had the wrong sign in two, and missed the measured coefficients by 8 to 79 μV/K, while it gave another, Fe₂VAl, a false gap of about 1 eV. In later tests with the DFT code on ScAs and WSi₂, whose bands overlap by over 1 eV, it had the right signs, and missed their small coefficients by up to 7 μV/K. Our only test on a doped crystal whose bands overlap by over 0.1 eV in r²SCAN was Cu₃SbSe₄, which is really a semiconductor, and there it missed measured coefficients by up to 370 μV/K. Our checks add no k-points between the lines that a note describes, so a value can occasionally be off by several times what they show, above all where many bands cross near an edge, as in a supercell."}, "notes": ["Each mass is that of one parabolic band with as many electrons and the same conductivity or Seebeck coefficient. Those are of the electrons alone, and count the undoped crystal's own among them.", "While one sign of carrier conducts, the coefficient depends on how the relaxation time changes with energy, and not on its length. The second set of values has scattering in proportion to the density of states, which in doped crystals missed measurements by more, nearly always falling short, and sometimes had the wrong sign. Among undoped semimetals it had the measured sign in CoSi, NbP, NbAs, TaAs and ScAs, but on r²SCAN's bands not in Fe₂VAl.", "Doping only moves the Fermi level in the static crystal's bands, which is crude at 10²¹ per cm³. Phonon drag and polarons are left out, and whether the crystal can be so doped or so heated isn't calculated."], "caution": "Some of these results are doubtful; see the notes after them.", "structure": {"cell": {"a": 13.997, "b": 3.495, "c": 18.633, "beta": 108.59}, "sites": [["Ni", "4i", 0.1896, 0, 0.2112], ["Ta", "4i", 0.2723, 0, 0.9106], ["Ta", "4i", 0.3477, 0, 0.6012], ["Se", "4i", 0.0223, 0, 0.4178], ["Se", "4i", 0.0668, 0, 0.2943], ["Se", "4i", 0.1353, 0, 0.9879], ["Se", "4i", 0.2394, 0, 0.7004], ["Se", "4i", 0.3002, 0, 0.4465], ["Se", "4i", 0.3429, 0, 0.1727], ["Se", "4i", 0.4161, 0, 0.8607]], "relaxed_in": "r²SCAN+rVV10", "starting_structure": "a calculated one from the Materials Project"}, "values": {"net_doping_per_cm3": [1e+18, 1e+19, 1e+20, 1e+21], "seebeck_coefficient_microvolt_per_K": {"300 K": [-6, -6, -7, -22], "600 K": [-3, -3, -10, -34], "900 K": [-1, -2, -11, -40]}, "seebeck_coefficient_with_scattering_by_density_of_states_microvolt_per_K": {"300 K": [-19, -20, -24, -16], "600 K": [-34, -35, -41, -28], "900 K": [-47, -48, -53, -30]}, "seebeck_coefficient_by_axis_microvolt_per_K": {"best conducting": {"300 K": [-19, -20, -23, -23], "600 K": [-24, -25, -34, -36], "900 K": [-28, -29, -38, -43]}, "second": {"300 K": [20, 21, 31, null], "600 K": [50, 51, 58, null], "900 K": [79, 79, 84, 19]}, "third": {"300 K": [17, 18, 27, null], "600 K": [47, 47, 55, null], "900 K": [70, 71, 78, null]}}, "conductivity_over_relaxation_time_1e18_per_ohm_m_s": {"300 K": [18, 18, 19, 39], "600 K": [20, 20, 20, 38], "900 K": [22, 22, 22, 37]}, "conductivity_over_relaxation_time_by_axis_1e18_per_ohm_m_s": {"best conducting": {"300 K": [36, 37, 39, 110], "600 K": [42, 42, 44, 110], "900 K": [49, 49, 51, 110]}, "second": {"300 K": [12, 12, 11, null], "600 K": [11, 11, 10, null], "900 K": [11, 11, 9.9, 2.9]}, "third": {"300 K": [6.5, 6.5, 6.1, null], "600 K": [6.0, 6.0, 5.5, null], "900 K": [5.7, 5.7, 5.2, null]}}, "undoped_seebeck_coefficient_microvolt_per_K": {"300 K": -6, "600 K": -3, "900 K": -1}, "undoped_seebeck_coefficient_with_scattering_by_density_of_states_microvolt_per_K": {"300 K": -19, "600 K": -34, "900 K": -47}, "undoped_seebeck_coefficient_by_axis_microvolt_per_K": {"best conducting": {"300 K": -19, "600 K": -24, "900 K": -28}, "second": {"300 K": 20, "600 K": 50, "900 K": 79}, "third": {"300 K": 17, "600 K": 47, "900 K": 70}}, "undoped_conductivity_over_relaxation_time_1e18_per_ohm_m_s": {"300 K": 18, "600 K": 20, "900 K": 22}, "undoped_conductivity_over_relaxation_time_by_axis_1e18_per_ohm_m_s": {"best conducting": {"300 K": 36, "600 K": 41, "900 K": 49}, "second": {"300 K": 12, "600 K": 11, "900 K": 11}, "third": {"300 K": 6.5, "600 K": 6.0, "900 K": 5.7}}, "undoped_carriers_of_each_sign_per_cm3": {"300 K": 2e+20, "600 K": 2.2e+20, "900 K": 2.7e+20}, "fermi_level_above_the_conduction_band_bottom_eV": {"300 K": [0.14, 0.14, 0.16, 0.47], "600 K": [0.15, 0.15, 0.17, 0.46], "900 K": [0.15, 0.16, 0.18, 0.46]}, "conductivity_mass_in_electron_masses": {"300 K": [0.56, 0.56, 0.58, 0.73], "600 K": [0.59, 0.6, 0.61, 0.74], "900 K": [0.64, 0.64, 0.65, 0.77]}, "seebeck_mass_in_electron_masses": {"300 K": [0.67, 0.67, 0.65, 0.74], "600 K": [0.66, 0.66, 0.65, 0.59], "900 K": [0.64, 0.64, 0.63, 0.51]}, "highest_power_factor_over_relaxation_time_1e10_W_per_m_K2_s": {"300 K": 1.9, "600 K": 4.9, "900 K": 6.6}, "doping_at_that_power_factor_per_cm3": {"300 K": 1e+21, "600 K": 9e+20, "900 K": 8e+20}, "seebeck_coefficient_at_that_power_factor_microvolt_per_K": {"300 K": -23, "600 K": -38, "900 K": -45}, "overlap_of_these_bands_eV": 0.28}, "ground_state": {"method": "r²SCAN+rVV10", "program": "dft", "energy_above_hull_meV_per_atom": 10, "magnetic_order": "none"}, "notes_on_the_results": {"notes": ["The bands are r²SCAN's, corrected by a fit to HSE06's own levels at 48 k-points. Near the edges the fit misses a point that is left out of it by about 15 meV, on average.", "The bands have an overlap of 0.28 eV, against an overlap of 0.28 eV in r²SCAN with spin–orbit coupling. A narrow gap or an overlap can change much with the method, and these results with it. HSE06 was made self-consistent on a thin k-mesh, which can widen a narrow gap by about 0.05 eV.", "The sums count the calculated bands' states within 1.2 eV of the band edges, with BoltzTraP2's limit on the Fermi function's argument (fd._FD_XMAX) set to 60. For the second set, our script finds the mean squared velocity at each energy in bins of 0.005 meV, on up to eight randomly shifted k-meshes.", "BoltzTraP2 interpolated the bands from 3,379 k-points that symmetry leaves distinct, and misses further points near the edges by about 1 meV. The crystal's lattice planes lie up to 17.7 Å apart, so each k-point near a band edge was put on a line of 16 across the zone, at right angles to those planes. As a check, the sums were repeated with lines of half as many, and with a Fourier series that is smoother from one line to the next, and on a coarser mesh of the interpolated bands, each time with other random shifts. That changes the given tables of Seebeck coefficients and conductivities by 4% or less, with a coefficient's size taken as at least 86 μV/K and at most 500. Any that it changes by over 5%, or doesn't give, is null, as is an axis's coefficient wherever its conductivity is. So is any mass or power factor that rests on one, or itself changes by over 10%, or whose best doping isn't settled. The values along an axis are null wherever it conducts under 2% as well as the best, since the fit's errors of a few meV can exceed the bands' own dispersion along it.", "If the real crystal has a gap, even HSE06 may leave it too narrow or closed, since the structure was relaxed without one, which can move the bonds that set it.", "The undoped crystal's own electrons and holes change the coefficient by 10 μV/K or more up to 10²⁰ per cm³ at 300 K, up to 10²⁰ at 600 K and up to 10²⁰ at 900 K, and the second set's often at heavier doping and lower temperature too. Those values hang on the overlap, and on giving electrons and holes the same relaxation time.", "The undoped values hang on the overlap, and the coefficient above all on the assumption that electrons and holes have the same relaxation time.", "The values without an axis are for grains of all orientations side by side. In so low a symmetry the axes are the conductivity's principal ones, which are found anew at each doping and temperature. It can conduct under 5% as well along the second and along the third as it does at best, so the coefficient there is of little use, and a few carriers of the other sign can set it.", "The highest power factor is sought among the dopings of 10¹⁷ to 10²¹ per cm³ that give the coefficient the carriers' own sign, and leave the Fermi level within 0.5 eV of the overlap. At 300, 600 and 900 K its coefficient is under 100 μV/K in size, so the carriers' own conduction of heat would leave a poor thermoelectric."]}, "run_times": {"this_property": ["r²SCAN single point (20 atoms, 40 k-points): 40 s on 4 vCPUs (Intel Xeon).", "r²SCAN single point (20 atoms, 216 k-points): 32 s on 16 vCPUs (Intel Xeon).", "r²SCAN single point with band energies, 2 runs (20 atoms, 144 k-points): 37 s (bands at 24 k-points) and 71 s (bands at 177 k-points) on 16 vCPUs (Intel Xeon).", "r²SCAN+SOC single point with band energies, 21 runs (20 atoms, 144 k-points): from 99 s (bands at 4 k-points) to 4.5 min (bands at 47 k-points) on 16 vCPUs, summing to 57 min.", "Gaussian-process model of a hybrid's correction to the bands, 4 runs: 2 to 5 s each on 4 vCPUs (AMD EPYC), summing to 15 s.", "HSE06+SOC single point with band energies, 7 runs (20 atoms, 12 k-points, bands at 6 k-points, light settings): 3.0 to 5.3 min each on 32 vCPUs (Intel Xeon), summing to 30 min.", "r²SCAN+SOC single point with band energies, 55 runs (20 atoms, 144 k-points): from 1.8 min to 20 min (both of those: bands at 50 k-points) on 16 vCPUs (Intel Xeon), summing to 5.3 h.", "BoltzTraP2, band interpolation and Boltzmann transport, 3 runs (20 atoms, 14 bands, 3,379 irreducible k-points): 2.8 to 3.9 min each on 16 vCPUs, summing to 10 min.", "BoltzTraP2, band interpolation and Boltzmann transport (20 atoms, 14 bands, 1,703 irreducible k-points): 93 s on 4 vCPUs (AMD EPYC).", "Together these used 120 vCPU-hours."]}}